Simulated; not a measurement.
{"formula": "PbSn2Br6", "space_group": "R-3m", "property": "spin–orbit splittings at the band edges", "method": {"name": "r²SCAN with spin–orbit coupling", "program": "dft", "known_error": "In our tests on 11 semiconductors with no atom heavier than tellurium, r²SCAN's split-off energies were typically 5% under the measured ones (in Carrier and Wei, arXiv:cond-mat/0403409), while its gaps are usually too narrow, and its spin splittings have had only one test against measurement (Sakano et al., arXiv:1205.3005)."}, "notes": ["The bands, and so the gap, were made self-consistent with spin–orbit coupling, with no atom moved.", "The crystal has an inversion, which with time reversal keeps every level twofold, so no band's spins are split.", "Coordinates of k are in the reciprocal axes of the conventional cell.", "The remaining notes are on the crystal's structure and ground state.", "Without spin–orbit coupling, the gap in r²SCAN+rVV10 of a halide of Tl or Pb is typically about 10% too narrow.", "With spin–orbit coupling a gap in r²SCAN+rVV10 is usually too narrow, so it needn't be nearer the real one than the gap without."], "structure": {"cell": {"a": 4.338, "c": 56.693}, "sites": [["Pb", "3a", 0, 0, 0], ["Sn", "6c", 0, 0, 0.4448], ["Br", "6c", 0, 0, 0.0824], ["Br", "6c", 0, 0, 0.1928], ["Br", "6c", 0, 0, 0.3032]], "relaxed_in": "r²SCAN+rVV10", "starting_structure": "a calculated one from the Open Quantum Materials Database"}, "values": {"r²SCAN_gap_without_the_coupling_eV": 2.26, "r²SCAN_gap_with_the_coupling_eV": 2.03, "valence_top_at": "near k = (0.33, 0.33, 0)", "conduction_bottom_at": "zone-boundary point k = (0, 0, 1.5)", "valence_spin_splitting_meV": 0, "valence_spin_splitting_coefficient_α_eV_Å": 0, "conduction_spin_splitting_meV": 0, "conduction_spin_splitting_coefficient_α_eV_Å": 0}, "ground_state": {"method": "r²SCAN+rVV10", "program": "dft", "energy_above_hull_meV_per_atom": 49, "magnetic_order": "none"}, "notes_on_the_results": {"notes": ["Without the coupling, neither edge is a threefold level that lies clear of the other bands, so no split-off energy is given."]}, "run_times": {"this_property": ["r²SCAN single point, 2 runs (9 atoms): 5 s (49 k-points) and 11 s (169 k-points) on 4 vCPUs.", "r²SCAN single point with band energies, 3 runs (9 atoms, 49 k-points): from 7 s (bands at 11 k-points) to 14 s (bands at 29 k-points) on 4 vCPUs, summing to 32 s.", "r²SCAN+SOC single point with band energies (9 atoms, 49 k-points, with a search for the band edges over many further k-points): 5 s on 16 vCPUs (AMD EPYC).", "Together these used 4.5 vCPU-minutes."]}}